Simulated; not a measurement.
{"material": "amorphous SiTiO₄ on monolayer WS₂", "family": "amorphous insulators on monolayer channels", "design": {"channel": "WS2", "host": "Si", "guest": "Ti", "share": 0.5, "nitrogen": 0}, "what": "one periodic stack of amorphous SiTiO₄ and monolayer WS₂, with two interfaces", "formula": "Ti20W12H8O84S24Si20", "method": "A stack is periodic, with one perfect trigonal prismatic sheet of 12 formula units between the two faces of a film of the insulator. The film was melted and quenched alone by the learned potential PET-MAD, with every mass set to 25 u, and four hydrogens on each face, which extra anions balance (two H₂O in an oxide). Restraints kept it within 21 Å, the anions apart, and each hydrogen on an anion near its face. That potential, with D3's dispersion, laid the sheet on the film and set the stack's height. Then r²SCAN+rVV10 relaxed its atoms for up to about eight steps at Γ, and r²SCAN at one other k-point lined up the sheet and the film's middle by the potentials at their atoms. The insulator's edges are medians over 6 cells of the glass alone, which PET-MAD quenched and r²SCAN relaxed. They are from PBE0 with 1/ε∞ of exact exchange, in one snapshot of PET-MAD's zero-point and 300 K vibrations. The sheet is cut from the 2H crystal, as r²SCAN+rVV10 relaxes that. Its edges are the free sheet's in HSE06, each moved as spin–orbit coupling moves r²SCAN's. The code is our DFT code, but for the crystal, the spin–orbit shifts and the glass's ε∞, which are VASP's.", "check_against_measurements": {"summary": "This method failed its check, against 20 barriers for holes by photoemission on MoS₂ and WS₂ of one or more layers. A change of insulator was 1.31 eV off (root mean square), where 0.5 was allowed and predicting no change gives 1.28. The values were 1.0 eV off, and the worst, one each of TiO₂ and ZnO, 2.5 eV. Three changes of channel on silica were 0.95 eV off, against 0.57. Six conduction edges by internal photoemission were from 0.4 eV too low to 1.4 eV too high. These figures are from before hydrogen was tethered to the anions in the melt. The channel's gap, which the barrier for electrons subtracts, is unchecked, as are the density, the permittivity and the bonds.", "properties": {}}, "caveats": ["The barriers rest on the dipoles of the film's faces, which the potential and the assumed amount of hydrogen set, and the standard errors leave that out. The potential feels no long-range field, and nothing keeps a film unpolarised. So a stack's barriers are for the film's middle, between faces whose own can differ by 2 eV. An insulator that is grown on a sheet may meet it quite differently, and its screening of the sheet's gap isn't included.", "A stack has a gap if r²SCAN gives it over 0.3 eV at its one k-point. The others are averaged in, and the mean is unsound if they are the majority.", "By our own rule, a cell is partly crystallised if its cations' strongest Bragg peak is over half a perfect crystal's. Glassy ones have 0.15 to 0.4 of it, and some lie between.", "The hybrid's gaps of these glasses can miss those of real films by about 2 eV either way. Silica's is 9.9 eV against a measured 8.9 (Afanas'ev and Stesmans, 2000).", "The quick quench leaves defects in some films, such as molecules of water, or silicon with under four anions."], "against_photoemission": "This very pair wasn't compared. In the check's SiO₂ on monolayer WS₂, the barrier for holes is 0.97 eV above one group's measured value. In the check's SiO₂ on multilayer WS₂, the insulator's conduction edge over the channel's valence edge is 0.59 eV above one group's measured value, and the barrier for holes is 0.85 eV above one group's measured value. This design may miss by another amount.", "this_stack": {"electron_barrier_ev": 0.295, "hole_barrier_ev": 4.194, "r2scan_gap_at_one_k_point_ev": 1.194}, "mean_of_all_stacks": {"electron_barrier_ev": 0.692, "hole_barrier_ev": 3.798, "percent_with_a_gap": 100.0}, "partly_crystallised": false, "strongest_bragg_peak_of_the_cations": 0.306, "closest_pair_across_without_hydrogen": {"atoms": "S–O", "angstrom": 2.81}, "hydrogens_on_no_anion": 0, "oxygens_with_two_or_more_hydrogens": 2, "silicons_with_under_four_anions": 0, "quench_ps": 13.8, "structure_from_learned_potential": {"lattice_angstrom": [[10.97, 0.0, 0.0], [-5.485, 9.5, 0.0], [0.0, 0.0, 25.736]], "sites_fractional": [["W", 0.1581, 0.6704, 0.0521], ["S", 0.8235, 0.3348, 0.992], ["S", 0.8238, 0.3366, 0.1125], ["W", 0.325, 0.0028, 0.0513], ["S", 0.9918, 0.6695, 0.9913], ["S", 0.9907, 0.6698, 0.1125], ["W", 0.1581, 0.1697, 0.051], ["S", 0.8262, 0.837, 0.99], ["S", 0.8237, 0.8358, 0.1116], ["W", 0.3252, 0.5036, 0.0507], ["S", 0.9921, 0.1715, 0.9906], ["S", 0.992, 0.1694, 0.1121], ["W", 0.4917, 0.8366, 0.0506], ["S", 0.1565, 0.5036, 0.9923], ["S", 0.1593, 0.5033, 0.1124], ["W", 0.4921, 0.3365, 0.0503], ["S", 0.1582, 0.003, 0.9906], ["S", 0.1589, 0.0043, 0.112], ["W", 0.6584, 0.6702, 0.0502], ["S", 0.3243, 0.3364, 0.99], ["S", 0.3266, 0.3375, 0.1102], ["W", 0.8251, 0.003, 0.051], ["S", 0.4907, 0.6692, 0.9896], ["S", 0.4921, 0.6703, 0.1107], ["W", 0.6569, 0.1683, 0.0517], ["S", 0.3233, 0.8351, 0.9906], ["S", 0.3262, 0.8372, 0.1121], ["W", 0.8245, 0.503, 0.0514], ["S", 0.4917, 0.1691, 0.9902], ["S", 0.4908, 0.1707, 0.1118], ["W", 0.9917, 0.8367, 0.0515], ["S", 0.6593, 0.503, 0.9897], ["S", 0.6576, 0.5041, 0.1108], ["W", 0.9907, 0.3358, 0.0521], ["S", 0.659, 0.0038, 0.9901], ["S", 0.6581, 0.0019, 0.1119], ["Si", 0.6167, 0.1969, 0.4188], ["O", 0.6196, 0.9972, 0.6487], ["O", 0.5188, 0.2752, 0.781], ["O", 0.1128, 0.708, 0.7246], ["Si", 0.3415, 0.4704, 0.845], ["O", 0.2316, 0.9868, 0.7749], ["Ti", 0.2576, 0.1917, 0.641], ["O", 0.1893, 0.9902, 0.345], ["O", 0.4362, 0.706, 0.4375], ["Si", 0.8311, 0.7945, 0.6579], ["O", 0.5123, 0.3583, 0.2107], ["Ti", 0.8631, 0.0935, 0.7909], ["O", 0.3016, 0.2442, 0.7172], ["O", 0.4862, 0.0464, 0.4354], ["O", 0.9233, 0.4866, 0.5295], ["Ti", 0.7831, 0.0453, 0.6091], ["O", 0.424, 0.6262, 0.8195], ["O", 0.1964, 0.0034, 0.677], ["O", 0.1603, 0.2489, 0.4318], ["O", 0.1998, 0.4929, 0.5933], ["Si", 0.5697, 0.7372, 0.2679], ["Ti", 0.5724, 0.4425, 0.4367], ["O", 0.9681, 0.4714, 0.9019], ["O", 0.35, 0.5164, 0.7161], ["O", 0.6527, 0.4681, 0.6985], ["O", 0.3199, 0.7165, 0.341], ["O", 0.995, 0.0596, 0.2682], ["O", 0.7412, 0.6033, 0.4349], ["O", 0.2869, 0.0014, 0.5028], ["Si", 0.817, 0.1211, 0.3798], ["Si", 0.138, 0.317, 0.3797], ["Ti", 0.9606, 0.6535, 0.5783], ["O", 0.4588, 0.83, 0.7285], ["O", 0.7548, 0.3849, 0.8383], ["O", 0.8707, 0.6942, 0.5275], ["O", 0.2262, 0.4607, 0.8872], ["O", 0.2431, 0.3178, 0.2211], ["O", 0.2142, 0.2887, 0.3313], ["O", 0.4423, 0.4767, 0.4074], ["O", 0.7219, 0.4752, 0.6009], ["O", 0.1487, 0.2739, 0.6542], ["O", 0.5442, 0.679, 0.327], ["O", 0.9313, 0.7374, 0.6363], ["Si", 0.0289, 0.4783, 0.4864], ["O", 0.6715, 0.0633, 0.8493], ["Ti", 0.4584, 0.672, 0.7511], ["O", 0.2362, 0.3296, 0.5277], ["O", 0.7849, 0.004, 0.3358], ["Ti", 0.5823, 0.487, 0.6375], ["O", 0.0093, 0.3228, 0.4897], ["Ti", 0.384, 0.1438, 0.7432], ["O", 0.67, 0.6802, 0.6424], ["O", 0.3786, 0.9894, 0.5993], ["O", 0.4027, 0.8462, 0.5076], ["Si", 0.2465, 0.966, 0.5639], ["O", 0.2461, 0.8485, 0.2678], ["O", 0.6431, 0.7328, 0.7431], ["O", 0.718, 0.2644, 0.6655], ["O", 0.0944, 0.5347, 0.8011], ["Si", 0.1023, 0.2452, 0.4901], ["Si", 0.8554, 0.9388, 0.2977], ["O", 0.8587, 0.9458, 0.638], ["O", 0.4807, 0.8184, 0.2586], ["O", 0.9726, 0.5103, 0.6306], ["O", 0.5624, 0.3008, 0.3975], ["O", 0.1987, 0.078, 0.5835], ["Si", 0.8435, 0.7381, 0.4706], ["Si", 0.7862, 0.7736, 0.7734], ["O", 0.423, 0.6105, 0.5342], ["Ti", 0.0566, 0.4171, 0.8571], ["O", 0.2367, 0.8136, 0.4267], ["Ti", 0.1518, 0.6465, 0.3905], ["O", 0.7692, 0.8313, 0.4801], ["Ti", 0.7994, 0.441, 0.668], ["O", 0.4606, 0.4391, 0.8688], ["O", 0.7153, 0.0598, 0.7461], ["O", 0.8979, 0.82, 0.721], ["O", 0.1327, 0.7966, 0.5672], ["O", 0.9867, 0.8323, 0.4376], ["O", 0.8966, 0.8407, 0.3319], ["O", 0.4565, 0.2478, 0.6404], ["O", 0.5176, 0.6083, 0.2265], ["O", 0.7181, 0.2763, 0.4686], ["O", 0.9731, 0.2506, 0.3682], ["Si", 0.0458, 0.5455, 0.7436], ["O", 0.802, 0.0589, 0.4377], ["Si", 0.354, 0.9291, 0.4669], ["O", 0.0107, 0.1738, 0.7482], ["Ti", 0.4115, 0.6086, 0.3788], ["Si", 0.3758, 0.8385, 0.2969], ["Ti", 0.1825, 0.1893, 0.2722], ["O", 0.9446, 0.2345, 0.8404], ["O", 0.2419, 0.3568, 0.8011], ["O", 0.7417, 0.002, 0.5415], ["Si", 0.3173, 0.4657, 0.5655], ["O", 0.5711, 0.3931, 0.5045], ["Ti", 0.7085, 0.4424, 0.7867], ["O", 0.2059, 0.4881, 0.3841], ["Si", 0.3673, 0.6881, 0.4951], ["Si", 0.295, 0.9991, 0.299], ["O", 0.914, 0.227, 0.6092], ["Ti", 0.1933, 0.3294, 0.7322], ["Ti", 0.7074, 0.3565, 0.5288], ["O", 0.4379, 0.001, 0.3202], ["O", 0.6332, 0.2031, 0.568], ["O", 0.4011, 0.4264, 0.6075], ["O", 0.8728, 0.4763, 0.7398], ["Ti", 0.0554, 0.3909, 0.6359], ["O", 0.8423, 0.9166, 0.8067], ["Ti", 0.111, 0.8759, 0.7247], ["O", 0.7349, 0.8411, 0.2561], ["O", 0.9939, 0.0833, 0.5055], ["O", 0.0817, 0.4402, 0.7085], ["O", 0.9999, 0.5198, 0.4296], ["Si", 0.575, 0.9867, 0.7116], ["O", 0.4841, 0.069, 0.7073], ["O", 0.3084, 0.1248, 0.2627], ["O", 0.7074, 0.1761, 0.374], ["Ti", 0.533, 0.1334, 0.6284], ["O", 0.0464, 0.6853, 0.349], ["O", 0.7749, 0.6363, 0.8], ["O", 0.1968, 0.5888, 0.494], ["Si", 0.8262, 0.9954, 0.4907], ["Ti", 0.0315, 0.8362, 0.3698], ["H", 0.4172, 0.5487, 0.2224], ["H", 0.333, 0.331, 0.2071], ["H", 0.5548, 0.4523, 0.2251], ["H", 0.4951, 0.2942, 0.2391], ["H", 0.692, 0.059, 0.8857], ["H", 0.6815, 0.1563, 0.8457], ["H", 0.4338, 0.3427, 0.8754], ["H", 0.8769, 0.4492, 0.8858]]}, "structure_after_r2scan": {"lattice_angstrom": [[10.97, 0.0, 0.0], [-5.485, 9.5, 0.0], [0.0, 0.0, 25.736]], "sites_fractional": [["W", 0.1471, 0.6938, 0.0514], ["S", 0.8121, 0.3584, 0.9913], ["S", 0.8131, 0.3599, 0.1124], ["W", 0.3135, 0.0266, 0.0507], ["S", 0.9808, 0.6935, 0.9901], ["S", 0.9803, 0.6939, 0.1123], ["W", 0.1471, 0.1935, 0.0507], ["S", 0.8146, 0.8608, 0.9896], ["S", 0.8135, 0.8601, 0.1118], ["W", 0.3143, 0.5276, 0.0506], ["S", 0.9809, 0.1949, 0.9898], ["S", 0.981, 0.1933, 0.1121], ["W", 0.4802, 0.8601, 0.0505], ["S", 0.1471, 0.5277, 0.9912], ["S", 0.1481, 0.5272, 0.1124], ["W", 0.4818, 0.3604, 0.0504], ["S", 0.1467, 0.0267, 0.9898], ["S", 0.1474, 0.0273, 0.1119], ["W", 0.6475, 0.694, 0.0503], ["S", 0.3141, 0.36, 0.9899], ["S", 0.3158, 0.3612, 0.1105], ["W", 0.8144, 0.0272, 0.0508], ["S", 0.4803, 0.6935, 0.9892], ["S", 0.4809, 0.6944, 0.1112], ["W", 0.6463, 0.1926, 0.0513], ["S", 0.3128, 0.8595, 0.9898], ["S", 0.3146, 0.8609, 0.1119], ["W", 0.8141, 0.5272, 0.0511], ["S", 0.4807, 0.1929, 0.9896], ["S", 0.4795, 0.1928, 0.1116], ["W", 0.9804, 0.8602, 0.051], ["S", 0.6486, 0.5274, 0.9895], ["S", 0.6474, 0.528, 0.1113], ["W", 0.9805, 0.3603, 0.0515], ["S", 0.6475, 0.027, 0.9898], ["S", 0.647, 0.0257, 0.1119], ["Si", 0.6206, 0.1877, 0.4199], ["O", 0.6259, 0.9933, 0.6471], ["O", 0.5288, 0.2834, 0.7737], ["O", 0.1179, 0.7063, 0.7222], ["Si", 0.338, 0.4672, 0.8461], ["O", 0.249, 0.9919, 0.7687], ["Ti", 0.2542, 0.1864, 0.6415], ["O", 0.1929, 0.9818, 0.3481], ["O", 0.4424, 0.6976, 0.439], ["Si", 0.8391, 0.7956, 0.6568], ["O", 0.5037, 0.3537, 0.2098], ["Ti", 0.8647, 0.0878, 0.7908], ["O", 0.2845, 0.2288, 0.7178], ["O", 0.4998, 0.0325, 0.4373], ["O", 0.9277, 0.4791, 0.5302], ["Ti", 0.7888, 0.0418, 0.6073], ["O", 0.425, 0.621, 0.8189], ["O", 0.1812, 0.9917, 0.6715], ["O", 0.1618, 0.24, 0.432], ["O", 0.2069, 0.4882, 0.5939], ["Si", 0.5723, 0.7301, 0.2684], ["Ti", 0.5729, 0.4314, 0.4366], ["O", 0.9679, 0.4749, 0.9001], ["O", 0.3596, 0.5058, 0.7145], ["O", 0.6617, 0.4766, 0.6973], ["O", 0.3262, 0.7105, 0.343], ["O", 0.9984, 0.0507, 0.2698], ["O", 0.7428, 0.593, 0.4333], ["O", 0.3013, 0.0001, 0.5024], ["Si", 0.8223, 0.1155, 0.3792], ["Si", 0.1433, 0.3098, 0.3794], ["Ti", 0.9669, 0.6498, 0.5771], ["O", 0.4604, 0.815, 0.7238], ["O", 0.7554, 0.3797, 0.837], ["O", 0.8661, 0.6775, 0.5265], ["O", 0.2226, 0.4591, 0.8874], ["O", 0.242, 0.3102, 0.2217], ["O", 0.2213, 0.2822, 0.3318], ["O", 0.4421, 0.4654, 0.4088], ["O", 0.7193, 0.4708, 0.6009], ["O", 0.1445, 0.2683, 0.6523], ["O", 0.5484, 0.6709, 0.3278], ["O", 0.9296, 0.7287, 0.6341], ["Si", 0.0325, 0.4692, 0.4872], ["O", 0.6758, 0.0218, 0.8489], ["Ti", 0.4616, 0.6608, 0.7503], ["O", 0.2374, 0.3206, 0.5277], ["O", 0.7867, 0.9965, 0.3358], ["Ti", 0.5883, 0.4941, 0.638], ["O", 0.0099, 0.3125, 0.4905], ["Ti", 0.3998, 0.1533, 0.7353], ["O", 0.6752, 0.6859, 0.6411], ["O", 0.3819, 0.9843, 0.6], ["O", 0.4062, 0.8341, 0.5101], ["Si", 0.2543, 0.9667, 0.5631], ["O", 0.2508, 0.8426, 0.2708], ["O", 0.6484, 0.7256, 0.7439], ["O", 0.7205, 0.264, 0.6657], ["O", 0.0981, 0.5344, 0.8002], ["Si", 0.1037, 0.2357, 0.4901], ["Si", 0.858, 0.9304, 0.2984], ["O", 0.8711, 0.9479, 0.636], ["O", 0.4876, 0.8162, 0.2612], ["O", 0.9748, 0.5076, 0.6292], ["O", 0.5565, 0.2837, 0.3991], ["O", 0.2126, 0.0839, 0.5809], ["Si", 0.844, 0.7268, 0.4698], ["Si", 0.7943, 0.7716, 0.7729], ["O", 0.4284, 0.5987, 0.5353], ["Ti", 0.0537, 0.4157, 0.8568], ["O", 0.2438, 0.8045, 0.4287], ["Ti", 0.1568, 0.6397, 0.3913], ["O", 0.7722, 0.8226, 0.4794], ["Ti", 0.8032, 0.4411, 0.6667], ["O", 0.4552, 0.4318, 0.8683], ["O", 0.7168, 0.0461, 0.7451], ["O", 0.9025, 0.8177, 0.7193], ["O", 0.1353, 0.7982, 0.5651], ["O", 0.9911, 0.8207, 0.439], ["O", 0.8975, 0.8324, 0.3338], ["O", 0.4501, 0.2273, 0.6538], ["O", 0.5161, 0.6026, 0.2267], ["O", 0.7206, 0.273, 0.4695], ["O", 0.9785, 0.2441, 0.3675], ["Si", 0.0513, 0.5454, 0.7425], ["O", 0.8078, 0.0524, 0.4371], ["Si", 0.3631, 0.9195, 0.4683], ["O", 0.0089, 0.17, 0.7464], ["Ti", 0.417, 0.6012, 0.3796], ["Si", 0.3816, 0.8339, 0.2994], ["Ti", 0.1858, 0.1826, 0.2719], ["O", 0.9386, 0.2339, 0.8379], ["O", 0.2362, 0.3557, 0.8015], ["O", 0.7433, 0.9956, 0.54], ["Si", 0.32, 0.4542, 0.5662], ["O", 0.5722, 0.3894, 0.5053], ["Ti", 0.717, 0.4438, 0.7858], ["O", 0.2113, 0.481, 0.3844], ["Si", 0.3718, 0.6768, 0.4964], ["Si", 0.2992, 0.9933, 0.3017], ["O", 0.9126, 0.2252, 0.6073], ["Ti", 0.1896, 0.3244, 0.7333], ["Ti", 0.7095, 0.3544, 0.5295], ["O", 0.4419, 0.9952, 0.3236], ["O", 0.6311, 0.2023, 0.5692], ["O", 0.401, 0.4073, 0.6078], ["O", 0.8784, 0.4757, 0.7383], ["Ti", 0.0588, 0.3858, 0.6352], ["O", 0.8538, 0.9152, 0.8057], ["Ti", 0.1195, 0.8766, 0.7238], ["O", 0.7381, 0.8311, 0.257], ["O", 0.9962, 0.0734, 0.5059], ["O", 0.0881, 0.4403, 0.7073], ["O", 0.0049, 0.5119, 0.4305], ["Si", 0.5781, 0.9729, 0.7102], ["O", 0.4904, 0.057, 0.7068], ["O", 0.3124, 0.1186, 0.2654], ["O", 0.7151, 0.1742, 0.3749], ["Ti", 0.5361, 0.125, 0.6306], ["O", 0.0513, 0.6781, 0.3499], ["O", 0.7892, 0.6381, 0.8001], ["O", 0.2013, 0.5774, 0.4952], ["Si", 0.829, 0.9868, 0.49], ["Ti", 0.0333, 0.8272, 0.3706], ["H", 0.4171, 0.5517, 0.2183], ["H", 0.3376, 0.3286, 0.2105], ["H", 0.5564, 0.4499, 0.2221], ["H", 0.5036, 0.2925, 0.2367], ["H", 0.6782, 0.9797, 0.8817], ["H", 0.6822, 0.1102, 0.8587], ["H", 0.4273, 0.3554, 0.8924], ["H", 0.875, 0.452, 0.8862]]}, "definitions": "The barrier for holes is the channel's valence edge less the insulator's, and that for electrons is the insulator's conduction edge less the channel's. By our own rule, the glass's valence edge passes over one filled level for every 20 anions, which in oxides usually puts it 0.2 to 0.7 eV under the highest, and with nitrogen can put it further. Its conduction edge passes over up to as many empty levels that are spread over fewer than ten atoms.", "run_times": ["r²SCAN and HSE06 on the channel in our DFT code, 2 runs (3 to 12 atoms): 22 to 28 s each on 16 vCPUs (AMD EPYC, Intel Xeon).", "melt, quench and vibrations of the glass with PET-MAD, 6 runs (108 atoms): 1,523 to 1,794 s each on 4 vCPUs (AMD EPYC).", "r²SCAN relaxation of the glass in our DFT code, 6 runs (108 atoms): 120 to 545 s each on 16 vCPUs (AMD EPYC, Intel Xeon).", "levels of the glass in our DFT code, once with HSE06 and twice with dielectric-dependent PBE0, 6 runs (108 atoms): 301 to 599 s each on 16 vCPUs (AMD EPYC, Intel Xeon).", "melt and quench of the film with PET-MAD, 16 runs (132 atoms): 2,053 to 3,005 s each on 4 vCPUs (AMD EPYC).", "relaxation of the sheet on the film with PET-MAD and D3, 16 runs (168 atoms): 246 to 609 s each on 4 vCPUs (AMD EPYC, Intel Xeon).", "r²SCAN+rVV10 relaxation of the stack in our DFT code, 16 runs (168 atoms): 70 to 184 s each on 16 vCPUs (AMD EPYC, Intel Xeon)."]}